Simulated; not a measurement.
{"property": "core-level binding energies and their shifts (XPS)", "surface": "bare NiAl(110)", "species": "H2O (water), adsorbed whole. Its O is bonded to 1 Al of the surface.", "structure_from": "r²SCAN+rVV10 in our DFT code relaxed it, after a search with a learned potential. It's the lowest structure found in which the adsorbate stays whole, and its reactions, which may lead lower, weren't searched for. In that functional it lies at -0.64 eV from the clean slab and the free adsorbate.", "series": ["Core levels after adsorption of the hydrides of C, N, O and F on bare NiAl(110), changing the element", "Core levels after adsorption of the hydrides of group 16 on bare NiAl(110), changing the element", "Core levels after adsorption of water and the alcohols, ROH, on bare NiAl(110), changing the group R", "Core levels after adsorption of OHx on bare NiAl(110), changing the number of H", "Core levels after adsorption of oxidants on bare NiAl(110), changing the oxidant", "Core levels after adsorption of H2O on bare silicides and aluminides, changing the compound"], "slab": "The slab was cut from the bulk crystal, with 4 atomic layers. The lowest 2 are held at the bulk's places. Here its cell has 32 Ni, 32 Al, O and 2 H in all, on 0.92 nm², which makes 1.08 of the added species per nm².", "definition": "A binding energy is the energy that takes one electron out of that atom's core shell, with the other electrons relaxed and the nuclei held, as in the main line of an X-ray photoelectron spectrum (XPS). It counts from the Fermi level. For a shift from a gas, the clean face's work function is added. A shift is this line less the other, so that a positive one is a higher binding energy. Its initial-state part is the change in the depth of the shell's Kohn–Sham level without a hole, and its final-state part is the rest, which is negative where the hole is better screened. Satellites, multiplets and vibrations are left out.", "method": "Plane-wave PAW DFT in VASP 6.6.1, in r²SCAN, RPBE and PBEsol, all on that one structure, with a cutoff of 450 eV, real-space projectors, Gaussian smearing of 0.15 eV, a Γ-centred 3×3 mesh, and the Coulomb kernel cut off across the vacuum. The PAW files are Ni, Al_GW, O and H. Each energy is the difference of two self-consistent total energies, with and without the hole (ΔSCF). The hole is spherical and has no spin, and the rest of the core is frozen. The runs have no spin. The electron goes to the Fermi level. Our own classical correction, for a charge and its mirror image with the calculated dipole, takes out the repulsion of the hole's periodic images. Charges are Bader's, from critic2, and count the hole's own. They're only a rough guide to a shift, since a hole makes its atom's basin swell, and the border between two atoms of one element moves easily. So a species' gain of Bader electrons overstates what the hole draws from the slab, most of all where its atom is bonded to the surface. A bond here is a distance within about 0.4 Å of the sum of two covalent radii.", "scale": "The calculation gives only differences, so each functional is made to match one measured line of each element, which no shift depends on: O 1s at 539.9 eV in H2O gas (as given by Ozaki et al., 2016); Al 2p3/2 at 72.7 eV from the Fermi level in aluminium (as given by Preobrajenski et al., 2021); Ni 2p3/2 at 852.8 eV from the Fermi level in NiAl (as given by Hsu et al., 1988).", "known_errors": "Our lab check was on faces of metals, clean and with atoms or small molecules. r²SCAN missed 19 measured shifts of the substrate's own top atoms by 0.07 eV on average, or 20% of their mean size (RPBE by 0.06 eV and PBEsol by 0.06 eV), and by 0.1 at most, and had the right sign in 15 of the 15 of 0.2 eV or more. It missed 34 binding energies by 0.20 eV on average, or 0.05% (RPBE by 0.26 eV and PBEsol by 0.27 eV), and by 0.7 at most. In a change of those from one species or surface to another it missed by 0.29 eV, or 23% of the changes' mean size. That met our own marks. It had no case like this one, with such a species on this sort of substrate, so these values' errors may be larger. The scale of Al is set in a metallic crystal, and carries over to other materials less well. On such scales r²SCAN's binding energies of gases were off from measurements by -0.1 to +0.1 eV for Sn, -1.2 to -0.3 eV for Ti, -1.1 to -0.3 eV for Cr, +0.3 to +0.4 eV for Fe and +0.2 to +0.9 eV for Co (at most 0.3%), and no other element was tested. A distance between such a line and another element's has that error too, and shifts between like compounds should be surer. On the molecules by which we chose the PAW files, r²SCAN's shifts differed on average from those of all-electron PySCF, whose whole core relaxes, by 0.03 eV for O (2%; 8 molecules; 0.05 eV in the final-state part alone), 0.15 eV for Al (6%; 6 molecules; 0.09 eV in the final-state part alone) and 0.08 eV for Ni (8%; 3 molecules; 0.23 eV in the final-state part alone). In tests on Al, Cu or Ru, a line moved by 0.02 eV on average and 0.07 at most with the holes twice as far apart, at the same coverage (6 holes, in PBEsol); by 0.01 eV on average and 0.02 at most with a finer k-mesh (6 holes, in PBEsol); by 0.04 eV on average and 0.14 at most with a cutoff of 600 eV and exact projectors (6 holes, in r²SCAN). At the top of a tall species the holes' distance moved one by 0.11 eV. No thicker slab of a metal was tested. No shift of a surface species from a free molecule was checked against measurements, and such a one also has the error of the face's vacuum level. The lines are for this coverage, and include the field of the species in the other cells. In three PBEsol tests outside metals, a quarter of the coverage moved a line by 0.14 to 0.37 eV, or 14 to 27% of the species' change to the vacuum level. A line also depends on its structure: bonds 0.02 Å shorter moved one molecule's Hf 4f by 0.22 eV.", "substrate": {"about": "Its own lines are of a hole in a supercell of 128 atoms of the bulk crystal, at the slab's calculated lattice. The scales' crystals have lattices of their own, so even a pure metal's line can differ a little from the one that sets its scale.", "binding_energy_eV": {"Ni 2p3/2": {"r²SCAN": 852.87, "RPBE": 852.87, "PBEsol": 852.87}, "Al 2p3/2": {"r²SCAN": 72.42, "RPBE": 72.48, "PBEsol": 72.46}}, "clean_face's_work_function_eV": {"r²SCAN": 4.83, "RPBE": 4.62, "PBEsol": 4.81}, "work_function_with_the_species_in_r²SCAN_eV": 4.07}, "lines": [{"line": "O 1s", "atom": "O1", "which_is": "O in H2O, bonded to 2 H, and to Al of the surface", "atoms_like_it_with_itself": 1, "bond_lengths_ang": {"H": [0.97, 0.97], "surface Al": [2.04]}, "height_over_the_clean_face's_outermost_heavy_atom_ang": 2.2, "binding_energy_eV": {"r²SCAN": 534.22, "RPBE": 534.09, "PBEsol": 534.09}, "shifts": [{"from": "free H2O's O bonded to 2 H", "eV": {"r²SCAN": -0.85, "RPBE": -1.2, "PBEsol": -1.0}, "initial-state_part_in_r²SCAN_eV": 2.9, "final-state_part_in_r²SCAN_eV": -3.75}], "in_r²SCAN": {"bader_charge_without_and_with_the_hole_e": [-1.36, -1.06], "species'_gain_of_bader_electrons_with_the_hole": 0.54, "correction_for_the_hole's_images_already_included_eV": -0.01}}, {"line": "Al 2p3/2", "atom": "Al2", "which_is": "surface Al bonded to 6 Ni and 4 Al, and to O of the species", "atoms_like_it_with_itself": 1, "bond_lengths_ang": {"Ni": [2.5, 2.5, 2.51, 2.51, 2.64, 2.65], "Al": [2.86, 2.89, 3.01, 3.02], "species O": [2.04]}, "height_over_the_clean_face's_outermost_heavy_atom_ang": 0.1, "binding_energy_eV": {"r²SCAN": 72.86, "RPBE": 72.9, "PBEsol": 72.88}, "shifts": [{"from": "the substrate's own line", "eV": {"r²SCAN": 0.43, "RPBE": 0.42, "PBEsol": 0.42}, "initial-state_part_in_r²SCAN_eV": 0.53, "final-state_part_in_r²SCAN_eV": -0.1}], "in_r²SCAN": {"bader_charge_without_and_with_the_hole_e": [1.75, 0.3], "correction_for_the_hole's_images_already_included_eV": 0.0}}], "agreement_of_the_functionals": {"shifts_whose_sign_they_agree_on": 2, "shifts_whose_sign_they_disagree_on": 0, "their_mean_span": "0.18 eV, or 28% of the shifts' mean size"}, "clean_face's_top_atoms'_binding_energies_in_r²SCAN_eV": ["Al bonded to 6 Ni and 4 Al, 0.0 Å deep: 72.25", "Al bonded to 8 Ni and 6 Al, 2.1 Å deep: 72.27"], "structure": {"about": "In Å, with z along the outward normal. The atoms with lines are numbered, and the rest of the species and the slab's nearest atoms follow.", "cell_ang": [[11.43, 0.0, 0.0], [-5.715, 8.082, 0.0], [0.0, 0.0, 19.0]], "atoms": ["O1 0.00 0.00 0.00", "Al2 0.08 0.00 -2.03", "H -0.51 0.77 0.29", "H -0.48 -0.79 0.29", "Ni 1.50 -2.02 -2.38", "Ni 1.50 2.02 -2.38", "Ni -1.37 -2.02 -2.38", "Ni -1.37 2.02 -2.38", "Ni 1.48 0.00 -4.27", "Ni -1.35 0.00 -4.27", "Al 2.94 0.00 -2.18", "Al -2.81 0.00 -2.20", "Al 0.07 2.02 -4.27", "Al 0.07 -2.02 -4.27"]}, "run_times": ["the ground state of a slab in VASP, in PBEsol and then RPBE and then r²SCAN (67 atoms): 954 s on 16 vCPUs (Intel Xeon).", "a core hole of a slab in VASP, in PBEsol and then RPBE and then r²SCAN, 2 runs (67 atoms): 678 to 799 s each on 16 vCPUs (AMD EPYC)."]}